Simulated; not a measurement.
{"formula": "C10H8ClNO", "space_group": "P-1", "property": "spin–orbit splittings at the band edges", "method": {"name": "r²SCAN with spin–orbit coupling", "program": "dft", "known_error": "In our tests on 11 semiconductors with no atom heavier than tellurium, r²SCAN's split-off energies were typically 5% under the measured ones (in Carrier and Wei, arXiv:cond-mat/0403409), while its gaps are usually too narrow, and its spin splittings have had only one test against measurement (Sakano et al., arXiv:1205.3005)."}, "notes": ["The bands, and so the gap, were made self-consistent with spin–orbit coupling, with no atom moved.", "The crystal has an inversion, which with time reversal keeps every level twofold, so no band's spins are split.", "Coordinates of k are in the reciprocal axes of the conventional cell.", "The remaining notes are on the crystal's structure and ground state.", "In a crystal of molecules, the gap in r²SCAN+rVV10 was typically 35 to 45% narrower than by G₀W₀ in our tests."], "values": {"r²SCAN_gap_without_the_coupling_eV": 3.19, "r²SCAN_gap_with_the_coupling_eV": 3.19, "valence_top_at": "near k = (−0.17, 0.5, 0.25)", "conduction_bottom_at": "near k = (0.04, 0.13, −0.21)", "valence_spin_splitting_meV": 0, "valence_spin_splitting_coefficient_α_eV_Å": 0, "conduction_spin_splitting_meV": 0, "conduction_spin_splitting_coefficient_α_eV_Å": 0}, "structure": {"cell": {"a": 6.99, "b": 7.09, "c": 9.05, "alpha": 93.13, "beta": 106.74, "gamma": 109.88}, "sites": [["C", "2i", 0.0232, 0.2955, 0.3319], ["C", "2i", 0.0398, 0.2233, 0.6253], ["C", "2i", 0.0624, 0.1892, 0.7806], ["C", "2i", 0.1597, 0.8012, 0.4856], ["C", "2i", 0.1723, 0.7624, 0.6343], ["C", "2i", 0.2251, 0.284, 0.5768], ["C", "2i", 0.2617, 0.218, 0.8838], ["C", "2i", 0.3806, 0.7854, 0.7569], ["C", "2i", 0.4274, 0.3111, 0.6842], ["C", "2i", 0.445, 0.2804, 0.8354], ["H", "2i", 0.0807, 0.8622, 0.1847], ["H", "2i", 0.2772, 0.1916, 1.0028], ["H", "2i", 0.305, 0.8543, 0.4536], ["H", "2i", 0.3686, 0.6383, 0.7943], ["H", "2i", 0.4026, 0.889, 0.8601], ["H", "2i", 0.3983, 0.6958, 0.082], ["H", "2i", 0.4022, 0.2372, 0.3375], ["H", "2i", 0.4332, 0.6389, 0.3544], ["O", "2i", 0.4386, 0.1315, 0.2916], ["N", "2i", 0.211, 0.3166, 0.4275], ["Cl", "2i", 0.0154, 0.3416, 0.1427]], "relaxed_in": "r²SCAN+rVV10", "starting_structure": "a measured one from the Crystallography Open Database"}, "ground_state": {"method": "r²SCAN+rVV10", "program": "dft", "energy_above_hull_meV_per_atom": 257, "magnetic_order": "none"}, "notes_on_the_results": {"notes": ["Without the coupling, neither edge is a threefold level that lies clear of the other bands, so no split-off energy is given."]}, "run_times": {"this_property": ["r²SCAN single point, 2 runs (42 atoms): 6 s (24 k-points) and 16 s (120 k-points) on 16 vCPUs (AMD EPYC).", "r²SCAN single point with band energies, 3 runs (42 atoms, 24 k-points): from 8 s (bands at 54 k-points) to 17 s (bands at 106 k-points) on 16 vCPUs, summing to 33 s.", "r²SCAN+SOC single point with band energies (42 atoms, 24 k-points, with a search for the band edges over many further k-points): 27 s on 16 vCPUs (AMD EPYC).", "Together these used 22 vCPU-minutes."]}}